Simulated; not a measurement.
{"formula": "Pr2BiO2", "space_group": "I4/mmm", "property": "Bader charges", "method": {"name": "r²SCAN, with Bader's analysis of the density", "program": "our DFT code", "known_error": "In our tests on ten compounds of lanthanides with 4f in the core, our DFT code's charge on the lanthanide was 0.03 to 0.08 e higher than VASP's, and no other element's differed by more."}, "notes": ["A Bader charge is not an oxidation state: in a salt it's usually smaller, and in an alloy it also counts how the atoms share the space.", "Our own script averages the atoms' charges, and gives any maximum of the density on a bond between two like atoms of a non-metal or metalloid to those atoms.", "Electrons between the atoms, as in an electride, count as an atom's unless the density has a maximum there.", "The values leave out spin–orbit coupling.", "The remaining notes are on the crystal's structure and ground state.", "Pr is calculated as trivalent, with its 4f electrons held in the core, so their moment and levels are left out. Its PAW file is pslibrary's, regenerated with an added f projector that was set by agreement with VASP.", "The ground state's values with spin–orbit coupling are our DFT code's without it, plus the changes that VASP finds in r²SCAN, since our DFT code can't add it with our PAW files that hold 4f electrons in the core."], "structure": {"cell": {"a": 4.046, "c": 14.095}, "sites": [["Pr", "4e", 0, 0, 0.3353], ["Bi", "2a", 0, 0, 0], ["O", "4d", 0, 0.5, 0.25]], "relaxed_in": "r²SCAN", "starting_structure": "a calculated one from the Materials Project"}, "values": {"mean_charges_e": {"Pr": 2.02, "Bi": -1.23, "O": -1.4}, "mean_basin_volumes_Å3": {"Pr": 19.8, "Bi": 47.7, "O": 14.0}}, "ground_state": {"method": "r²SCAN", "program": "our DFT code", "energy_above_hull_meV_per_atom": 0, "magnetic_order_without_4f_moments": "none"}, "run_times": {"this_property": ["Our DFT code, r²SCAN single point with Bader charges (5 atoms, 800 k-points): 11 s on 4 vCPUs (AMD EPYC)."]}}